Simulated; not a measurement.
{"property": "capture of carriers at a defect's level", "host": "β-Ga₂O₃", "formula": "Ga2O3", "space_group": "C2/m", "defect": "Ni on a site of Ga", "symbol": "Ni_Ga", "level": "(+1/0)", "lies_on": "site 2 of Ga's 2 kinds (6 O at a mean 2.00 Å in the crystal)", "series": ["Capture at the levels of Ni_Ga in β-Ga₂O₃", "Capture at the (+1/0) level of Ni_Ga in β-Ga₂O₃, alone and with a neighbouring defect", "Capture at the (+1/0) level of defects on a site of Ga in β-Ga₂O₃", "Capture at the (+1/0) level of Ni on a cation's site, in several hosts"], "method": "Every value is calculated by DFT, and not measured, in our plane-wave PAW DFT code. Each is under its method's name: the screened hybrid HSE06; DD-r²SCAN, which is r²SCAN with a share of 1/ε∞ = 0.265 of unscreened exact exchange; the middle-range hybrid HISS; or plain r²SCAN, whose gap is too narrow. The cell has 170 sites, on r²SCAN's lattice, with one mean-value k-point and smooth cutoffs centred on 510 eV (HSE06 and HISS) and 540 eV (DD-r²SCAN and r²SCAN). Each charge's start came from a search of many sites, shapes and spins in r²SCAN and HSE06. HSE06 relaxed those starts. To find two states that a downhill path joins, one charge's structure is then given the other charge and relaxed. Each method relaxed both states at those spins, and followed each along the line through the minima, with closed shells kept unpolarised. Lower electronic states were searched for at both minima's structures, and not at the other points. The points take a looser SCF tolerance than the default, which moved a test's energy by under 0.2 meV. Where the carrier leaves its orbital on the defect, the difference of the two curves is extended as a straight line. Levels have Kumagai and Oba's correction (Phys. Rev. B 89, 195205), and count from that method's own band edges. The ions beyond the cell are added, as a second vibration that a point charge displaces, to the relaxation energies, Huang–Rhys factors, light, barriers and cross-sections. Cross-sections follow Alkauskas, Yan and Van de Walle (Phys. Rev. B 90, 075202), on each method's anharmonic curves. All take HSE06's electron–phonon coupling with the bands within 26 meV of the edge, uncorrected for the cell's charge, and a point charge's Sommerfeld factor at HSE06's harmonic mean mass. That analysis is by our own code. There is no spin–orbit coupling, dispersion term, vibrational entropy or narrowing of the gap by vibrations.", "lab_check": {"result": "This kind missed most of the marks that were set before it was compared with measurements. Only its levels passed. The figures are HSE06's, mostly for Si, Ge and GaN, and no gate oxide or silicon nitride was checked.", "levels": "Passed in HSE06 and DD-r²SCAN, and missed in the other two. 55 of 57 were found, and missed by 0.13 eV on average (10% of the gap), and by up to 0.67. DD-r²SCAN's missed by 0.13, HISS's by 0.18 and r²SCAN's by 0.28. Differences within a host missed by 0.14 eV, which is 90% of their mean size, though those over 0.2 eV had the right sign in 93% of pairs. The only three in oxides (Ga₂O₃ and ZnO) were all about 0.4 eV too shallow (34 to 71% of their depth). HSE06's gaps of GaN and AlN are 8% too narrow, and the other hybrids' 5 to 16% too wide. Oxides' gaps may be further off.", "relaxation_energies": "Missed. 20 were too large by 0.17 eV on average (53% of the measured mean), as an offset and not a factor, and the other hybrids' were larger still. In GaN about 0.07 eV of that comes from how the measured ones are defined. Changes within a host were good to 28%, and those over 0.1 eV had the right sign in 96% of pairs. Ten phonon energies were 37% too low, largely as they leave out the ions beyond the cell.", "light": "Missed. All 16 energies were too low, by 0.45 eV on average (17%; DD-r²SCAN's missed by 12% and HISS's by 11%) and by up to 1.3 in ZnO, though changes over 0.2 eV within a host all had the right sign. Ten widths in GaN were within 11% on average, but their order was unreliable.", "cross_sections": "Missed badly. 30 of 44 got a value. The 16 that release under three times their relaxation energy were off by a median factor of 10, and by up to 10⁵. The other 14 were off by a median factor of about 6,000, and by up to 10¹⁰ or more, nearly all too low, as were all 7 at attractive centres.", "barriers": "Missed. The cross-sections' own had a value for only 11, which missed by 0.02 eV on average, or as much as their size. Of the 16 classical barriers on the curves, 8 were under 0.1 eV, and the rest were 0.12 to 2.3 eV. So a high barrier or a small cross-section here doesn't show that the real capture is slow."}, "known_error": "A random sample, of 69 levels of 25 defects, was repeated in HSE06 in a cell about twice as large, at one k-point. In gaps over 2 eV the levels moved by 0.3% of the gap on average, the relaxation energies by 1.5% of their mean and the barriers by 5% of theirs. In narrower gaps those were 1.3%, 7% and 27%, the last mostly in a few cases. Cross-sections typically moved under twofold, but at worst by over 10⁵ (in Ge). By the later, fuller set of those repeats, about one in nine distances between the minima, and one in seven Huang–Rhys factors, moved by 10% or more. Searching 26 crossings in all coordinates changed their barriers by about 20% of their mean, and lowered 5 by over 0.1 eV. In a small cell, VASP's HSE06 repeated 172 sums of the two relaxation energies to 0.3% of their mean in the wider gaps, and to 0.5% in the narrower. In one more it ended in another electronic state, and was 55% higher. A barrier that rests on an extended curve is rough. Searching 47 defects again, with three times the random moves, found a state that was over 0.1 eV lower at 5 of their 154 stable charges (3%), all in oxides.", "definitions": "Q is the mass-weighted distance along the straight line from the higher charge's minimum (x = 0) to the lower's (x = 1). A charge's relaxation energy is its energy at the other's structure above its own minimum. Its phonon energy is from the cell's curvature along Q about that minimum, and its Huang–Rhys factor counts the phonons in its relaxation. A barrier on the curves is the least classical energy at which the two states meet, with the carrier at its band's edge. Tunnelling or a crossing off the line can make a real activation energy far lower, and a repulsive centre's field adds to it. Marcus's is (released − λ)²/4λ, for the mean relaxation energy λ, where the two are within twofold. A capture is inverted if it releases more than the final charge's relaxation energy. Light's energies are vertical ones, between the level and that band's edge. They're given where they lie in the gap and both charges keep the carrier on the defect, and don't show that it glows. A width is at half height, for a Gaussian. It takes one vibration along the line for all those in the cell, and so is narrower than they would give wherever soft and stiff ones both take part. A cross-section is for direct capture by many phonons alone, into one final structure, and is the coefficient over √(3kT/m), with the density-of-states mass. It leaves out capture through excited or hydrogen-like states, other vibrations, Auger capture and light, so a real one can be far larger. The carrier is taken to be in its band, though many oxides trap holes by themselves. A host's atom between the sites, with an empty site beside it, has sometimes just swung aside by about 1 Å, with its bonds whole. A small v is a vacancy.", "notes_with_values_in_HSE06_unless_they_name_another_method": ["In this host HSE06 traps a hole with no defect, about 0.24 eV from its band's edge. So a defect binds one only by as much as its level is deeper than that.", "Some of these results are doubtful; see the notes after them."], "band_gap_eV": {"HSE06": 4.21, "DD-r²SCAN": 5.54, "HISS": 5.39, "r²SCAN": 3.02}, "level_above_valence_band_eV": {"HSE06": 1.04, "DD-r²SCAN": 1.31, "HISS": 1.24, "r²SCAN": 0.78}, "distance_between_the_minima_u½Å": {"HSE06": 1.82, "DD-r²SCAN": 1.9, "HISS": 1.94, "r²SCAN": 1.6}, "longest_move_of_an_atom_Å": {"HSE06": 0.19, "DD-r²SCAN": 0.2, "HISS": 0.2, "r²SCAN": 0.16}, "part_of_each_relaxation_energy_from_ions_beyond_the_cell_eV": 0.3, "states": [{"charge": 1, "net_spin_μB": 0, "structure_in_HSE06": "One Ni lies on a 6-fold site of Ga, with 6 O at 1.87 to 1.92 Å.", "relaxation_energy_eV": {"HSE06": 1.0, "DD-r²SCAN": 1.1, "HISS": 1.13, "r²SCAN": 0.82}, "phonon_energy_meV": {"HSE06": 45, "DD-r²SCAN": 47, "HISS": 47, "r²SCAN": 45}, "Huang_Rhys_factor": {"HSE06": 19.0, "DD-r²SCAN": 21.0, "HISS": 22.0, "r²SCAN": 16.0}}, {"charge": 0, "net_spin_μB": 1, "structure_in_HSE06": "One Ni lies on a 6-fold site of Ga, with 6 O at 1.89 to 2.12 Å.", "relaxation_energy_eV": {"HSE06": 1.03, "DD-r²SCAN": 1.12, "HISS": 1.16, "r²SCAN": 0.89}, "phonon_energy_meV": {"HSE06": 41, "DD-r²SCAN": 42, "HISS": 42, "r²SCAN": 42}, "Huang_Rhys_factor": {"HSE06": 22.0, "DD-r²SCAN": 23.0, "HISS": 24.0, "r²SCAN": 18.0}}], "electron_capture": {"reaction": "Ni_Ga(+1) + e⁻ → Ni_Ga(0)", "centre": "attractive", "energy_released_eV": {"HSE06": 3.17, "DD-r²SCAN": 4.23, "HISS": 4.15, "r²SCAN": 2.24}, "barrier_rests_on_an_extended_curve_in": "HSE06, DD-r²SCAN, HISS and r²SCAN", "barrier_on_the_curves_eV": {"DD-r²SCAN": "over 2.5", "HISS": "over 2.5"}, "Marcus's_barrier_eV": {"HSE06": 1.14, "DD-r²SCAN": 2.2, "HISS": 1.98, "r²SCAN": 0.56}, "emitted_light_eV": {"HSE06": 2.14, "DD-r²SCAN": 3.11, "HISS": 2.99, "r²SCAN": 1.35}, "its_width_at_0_K_eV": {"HSE06": 0.53, "DD-r²SCAN": 0.56, "HISS": 0.56, "r²SCAN": 0.52}, "absorbed_light_that_frees_the_carrier_eV": {"HSE06": 4.17, "DD-r²SCAN": 5.33, "HISS": 5.28}, "doubts_on_the_cross_section": "In HSE06 the capture releases over three times its relaxation energy, where one vibration gives far too little, and other routes usually take over. An attractive centre often captures much faster through its hydrogen-like states.", "direct_multiphonon_cross_section_at_300_K_cm²": {"HSE06": 1.1e-24, "DD-r²SCAN": "under 1e-24", "HISS": "under 1e-24", "r²SCAN": 2.7e-19}, "in_HSE06": {"coupling_eV_per_u½Å": 0.021, "coupling_taken_at": "Ni_Ga(0)", "Sommerfeld_factor_at_300_K": 7.7, "coefficient_at_300_K_cm³_per_s": 2.5e-17, "cross_section_cm²": {"150 K": "under 1e-24", "450 K": 1.3e-23}}}, "hole_capture": {"reaction": "Ni_Ga(0) + h⁺ → Ni_Ga(+1)", "centre": "neutral", "energy_released_eV": {"HSE06": 1.04, "DD-r²SCAN": 1.31, "HISS": 1.24, "r²SCAN": 0.78}, "barrier_on_the_curves_eV": {"HSE06": 0.0, "DD-r²SCAN": 0.01, "HISS": 0.0, "r²SCAN": 0.0}, "Marcus's_barrier_eV": {"HSE06": 0.0, "DD-r²SCAN": 0.01, "HISS": 0.0, "r²SCAN": 0.0}, "emitted_light_eV": {"DD-r²SCAN": 0.21, "HISS": 0.11}, "absorbed_light_that_frees_the_carrier_eV": {"HSE06": 2.07, "DD-r²SCAN": 2.43, "HISS": 2.4, "r²SCAN": 1.67}, "direct_multiphonon_cross_section_at_300_K_cm²": {"HSE06": 1.3e-15, "DD-r²SCAN": 1.1e-15, "HISS": 1.3e-15, "r²SCAN": 1e-15}, "its_range_among_the_hybrids_in_decades": 0.1, "in_HSE06": {"coupling_eV_per_u½Å": 0.0091, "coupling_taken_at": "Ni_Ga(+1)", "Sommerfeld_factor_at_300_K": 1.0, "coefficient_at_300_K_cm³_per_s": 7.7e-09, "cross_section_cm²": {"150 K": 2e-15, "450 K": 9.3e-16}, "its_activation_energy_near_300_K_eV": -0.02}}, "agreement_between_methods": {"the_level_lies": {"in the gap's lower half": "HSE06, DD-r²SCAN, HISS and r²SCAN"}, "the_lower_barrier_on_the_curves_is": {"the hole's": "HSE06, DD-r²SCAN, HISS and r²SCAN"}, "the_electron's_capture_is": {"inverted": "HSE06, DD-r²SCAN, HISS and r²SCAN"}, "the_hole's_capture_is": {"inverted": "HSE06, DD-r²SCAN and HISS", "not inverted": "r²SCAN"}, "range_of_λ_among_the_hybrids_as_percent_of_its_mean": 12}, "atoms_in_HSE06": {"orbital_that_takes_the_carrier": "By Löwdin's projections at x = 0.5 and one k-point, which can make like atoms differ, it has 48% on Ni1 (mostly d), 16% on O2 (mostly p), 13% on O5 (mostly p) and 6% on O4 (mostly p), and 1% on the half of the atoms that is furthest from the defect.", "bonds_and_near_distances_that_change_most_Å_from_+1_to_0": ["O5–Ni1 1.921 → 2.124", "O2–Ni1 1.875 → 2.033", "Ga2–O5 2.127 → 2.032", "Ga1–O2 1.990 → 1.899", "Ga3–O5 2.051 → 1.973", "Ga4–O2 1.878 → 1.815"], "columns": "atom | place at x = 0, in Å from the defect's middle | move to x = 1, in Å | moments at x = 0 and 1, in μB | Bader charges likewise", "nearest_atoms": ["Ni1 | 0.00 0.00 0.00 | 0.01 0.01 -0.02 | 0.00 0.89 | 1.64 1.55", "O1 | -1.83 0.00 -0.40 | -0.01 0.01 -0.02 | 0.00 -0.02 | -1.20 -1.24", "O2 | 0.32 1.42 -1.18 | 0.07 0.15 -0.09 | 0.00 0.09 | -1.16 -1.30", "O3 | 1.80 0.00 0.53 | 0.01 -0.01 0.02 | 0.00 -0.03 | -1.17 -1.23", "O4 | 0.32 -1.42 -1.18 | 0.01 -0.05 -0.01 | 0.00 -0.01 | -1.16 -1.23", "O5 | -0.17 -1.43 1.27 | 0.01 -0.16 0.10 | 0.00 0.07 | -1.20 -1.32", "O6 | -0.18 1.43 1.28 | 0.01 0.04 0.01 | 0.00 0.00 | -1.20 -1.26", "Ga1 | 0.00 3.05 -0.08 | 0.02 -0.01 -0.05 | 0.00 0.00 | 2.05 2.04", "Ga2 | 0.00 -3.05 -0.09 | -0.01 0.02 0.03 | 0.00 0.00 | 2.05 2.05", "Ga3 | 1.74 -1.53 2.01 | -0.04 -0.01 0.01 | 0.00 0.00 | 2.05 2.05", "Ga4 | -0.12 1.49 -3.01 | 0.01 0.04 -0.01 | 0.00 0.01 | 1.98 1.97", "O7 | -1.09 3.02 -3.27 | -0.02 0.03 -0.06 | 0.00 0.00 | -1.33 -1.34"]}, "curves_in_HSE06": {"columns": "x | Q in u½Å | the cell's energy in eV above its own minimum, of Ni_Ga(+1) | of Ni_Ga(0). Brackets mark a point that the curve leaves out, as one charge's electrons are changing their state there or before it, and a dash one that wasn't obtained.", "points": ["-1.53 | -2.79 | 2.642 | –", "-1.17 | -2.14 | 1.434 | –", "-0.81 | -1.48 | 0.629 | –", "-0.43 | -0.78 | 0.161 | (1.286)", "0.00 | 0.00 | 0.000 | 0.737", "0.25 | 0.46 | 0.049 | 0.411", "0.50 | 0.91 | 0.190 | 0.178", "0.75 | 1.37 | 0.410 | 0.044", "1.00 | 1.82 | 0.703 | 0.000", "1.45 | 2.64 | 1.380 | 0.130", "1.97 | 3.59 | 2.356 | 0.584", "2.52 | 4.60 | (3.488) | 1.383", "3.13 | 5.70 | (4.732) | 2.579"]}, "host_crystal": {"primitive_cell_Å": ["0.0000 3.0398 0.0000", "-1.3888 0.0000 5.6410", "6.1283 -1.5199 0.0022"], "supercell_matrix": [[-2, -2, -1], [-4, 1, 0], [1, -1, -2]], "nearest_image_Å": 12.6, "means_over_directions_in_r²SCAN": {"optical_permittivity": 3.78, "static_permittivity": 11.0, "mean_longitudinal_optical_phonon_meV": 80}, "masses_of_one_band_and_valley_in_HSE06": {"electron": {"density_of_states": 0.27, "harmonic_mean": 0.27}, "hole": {"density_of_states": 3.7, "harmonic_mean": 3.6}}}, "notes_on_the_results": {"notes_with_values_in_HSE06_unless_they_name_another_method": ["At the other charge's structure Ni_Ga(+1) has a lower electronic state than the one whose values are given: by 0.14 eV in DD-r²SCAN (net spin 0 μB)."]}, "run_times": ["HSE06 relaxation and search for lower electronic states in our DFT code, 3 runs (170 atoms): 25 to 30 s each on one H200.", "HSE06 in our DFT code: both charges' relaxations, the points of both curves, and the searches for lower electronic states (170 atoms): 251 s on one H200.", "HSE06 relaxation of the perfect supercell, and band edges in the primitive cell, in our DFT code (170 atoms): 19 s on one H200.", "HSE06 electron–phonon couplings with the band edges in our DFT code (170 atoms): 171 s on one H200.", "DD-r²SCAN in our DFT code: both charges' relaxations, the points of both curves, and the searches for lower electronic states (170 atoms): 428 s on one H200.", "DD-r²SCAN relaxation of the perfect supercell, and band edges in the primitive cell, in our DFT code (170 atoms): 17 s on one H200.", "HISS in our DFT code: both charges' relaxations, the points of both curves, and the searches for lower electronic states (170 atoms): 284 s on one H200.", "HISS relaxation of the perfect supercell, and band edges in the primitive cell, in our DFT code (170 atoms): 51 s on one H200.", "r²SCAN in our DFT code: both charges' relaxations, the points of both curves, and the searches for lower electronic states (170 atoms): 740 s on 32 vCPUs (AMD EPYC).", "r²SCAN relaxation of the perfect supercell, and band edges in the primitive cell, in our DFT code (170 atoms): 20 s on 32 vCPUs (AMD EPYC)."]}